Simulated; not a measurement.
{"formula": "HfTiCo2Bi2", "space_group": "Pm", "property": "refractive index and optical absorption", "method": {"name": "r²SCAN by independent particles, moved to HSE06's gap, without excitons, local fields, phonons or spin–orbit coupling", "program": "dft", "known_error": "In our tests on 54 crystals with direct gaps over 1.2 eV, it missed the refractive index measured below the gap by 3% on average, while Abbe numbers were about a quarter too high, and absorption near the edge was often only half the measured."}, "notes": ["If p, d or f levels of Bi form a band edge, spin–orbit coupling mixes them, which can brighten a weak or forbidden transition, though not one that parity forbids.", "The onsets share the error of HSE06's gap. In our tests on eight compounds of Cr, Fe, Co or Ni without moments, HSE06's gap was always wider than the measured one, by 0.5 to 2.3 eV, about as much as it lay above plain r²SCAN's.", "The remaining notes are on the crystal's structure and ground state.", "r²SCAN puts the magnetic metals Cr, Fe and Co too low in energy beside many of their compounds, so one that has been made can seem unstable, most of all where that element is among its competing phases."], "caution": "The crystal's structure or ground state is in some doubt; see the notes after the results.", "values": {"refractive_index_at_long_wavelengths": 4.37, "electronic_permittivity": 19.1, "refractive_index_at_589_nm": 7.22, "refractive_index_at_589_nm_by_polarisation": {"at 3° from a": 7.12, "along b": 7.17, "nearly perpendicular to the ab plane": 7.36}, "birefringence_at_long_wavelengths": 0.011, "birefringence_at_589_nm": 0.238, "abbe_number": null, "onset_of_direct_absorption_at_1_per_μm_eV": 1.74, "onset_above_band_gap_eV": 0.57, "onset_of_direct_absorption_at_10_per_μm_eV": 1.88, "direct_absorption_at_589_nm_per_μm": 68, "efficiency_of_an_ideal_solar_cell_0.5_μm_thick_by_direct_absorption_percent": 19.0}, "structure": {"cell": {"a": 8.587, "b": 4.296, "c": 12.88, "beta": 109.47}, "sites": [["Hf", "1a", 0, 0, 0], ["Hf", "1a", 0.2508, 0, 0.5005], ["Hf", "1a", 0.5007, 0, 0.0015], ["Hf", "1b", 0.1253, 0.5, 0.7504], ["Ti", "1a", 0.7486, 0, 0.4984], ["Ti", "1b", 0.3765, 0.5, 0.2514], ["Ti", "1b", 0.6236, 0.5, 0.7481], ["Ti", "1b", 0.8743, 0.5, 0.2499], ["Co", "1a", 0.187, 0, 0.8755], ["Co", "1a", 0.4401, 0, 0.3738], ["Co", "1a", 0.6873, 0, 0.8726], ["Co", "1a", 0.9341, 0, 0.3742], ["Co", "1b", 0.0631, 0.5, 0.1291], ["Co", "1b", 0.317, 0.5, 0.6257], ["Co", "1b", 0.566, 0.5, 0.1292], ["Co", "1b", 0.8082, 0.5, 0.6224], ["Bi", "1a", 0.1255, 0, 0.2514], ["Bi", "1a", 0.3794, 0, 0.7504], ["Bi", "1a", 0.6266, 0, 0.2524], ["Bi", "1a", 0.8686, 0, 0.7461], ["Bi", "1b", 0.252, 0.5, 0.0043], ["Bi", "1b", 0.5033, 0.5, 0.4983], ["Bi", "1b", 0.7501, 0.5, -0.0002], ["Bi", "1b", 0.9945, 0.5, 0.4977]], "relaxed_in": "r²SCAN", "starting_structure": "a calculated one from the Open Quantum Materials Database"}, "ground_state": {"method": "r²SCAN", "program": "dft", "energy_above_hull_meV_per_atom": 8, "magnetic_order": "none"}, "notes_on_the_results": {"notes": ["Every transition is moved up by 0.11 eV, which makes the least direct gap 1.18 eV, as in HSE06. That is also its band gap, to within 0.02 eV.", "The transition across r²SCAN's least direct gap, at Γ, is forbidden or nearly so: its Kane energy 2|p|²/m is under 0.01 eV. The first transition at that point whose mean Kane energy is 1 eV or more lies 0.91 eV higher.", "Direct absorption that is under 1 per μm, but can still matter in a thick piece, begins at the least direct gap of 1.18 eV.", "The polarisations' onsets lie close together: their spread, from where one reaches 1 per μm to where all do, is 0.03 eV.", "Up to 8 eV, the mean ε₂, smoothed by 0.1 eV, has a peak of 39 at 2.2 eV.", "Light of 589 nm lies above the direct gap, so the index there is the real part of a complex one, which we haven't tested and which can change fast with the wavelength. The mean index doesn't rise from 656 nm to 486, where it is 6.86 and 4.38, so it has no Abbe number.", "Sunlight (AM1.5G) offers 41.5 mA/cm² above the band gap of 1.17 eV, of which a film 500 nm thick on a mirror, with no reflection at its front, absorbs 23.9. With only the radiative loss of a perfect absorber with that gap, a film's efficiency would be 19.0%.", "The remaining notes are on the crystal's structure and ground state.", "Spin–orbit coupling narrows the gap in r²SCAN little, if at all. In our tests on such compounds of Pb, Bi or Po, that gap was typically 20 to 30% narrower than HSE06's, which may itself be too wide."]}, "run_times": {"this_property": ["HSE06 single point with band energies (24 atoms, 50 k-points, bands at 7 k-points): 1.8 min on 32 vCPUs (AMD EPYC).", "r²SCAN single point with independent-particle optics (24 atoms, 48 k-points, 24-point k-mesh for the optics, 372 bands, k·p interpolation between the k-points): 7.2 min on 4 vCPUs (AMD EPYC).", "r²SCAN single point with independent-particle optics (24 atoms, 48 k-points, 1 k-point for the optics, 113 empty bands): 93 s on 16 vCPUs (AMD EPYC).", "Together these used 1.8 vCPU-hours."]}}